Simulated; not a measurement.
{"formula": "Sr3La2N4", "space_group": "C2/m", "property": "band gap", "method": {"name": "HSE06, without phonons or spin–orbit coupling, but for the values that name the coupling", "program": "dft"}, "notes": ["The change that spin–orbit coupling makes to the gap is from HSE06 made self-consistent with it.", "Coordinates of k are in the reciprocal axes of the conventional cell."], "caution": "The crystal's structure or ground state is in some doubt; see the notes after the results.", "structure": {"cell": {"a": 12.61, "b": 3.774, "c": 9.511, "beta": 120.64}, "sites": [["Sr", "2a", 0, 0, 0], ["Sr", "4i", 0.2085, 0, 0.8254], ["La", "4i", 0.3915, 0, 0.6307], ["N", "4i", 0.2004, 0, 0.3199], ["N", "4i", 0.4104, 0, 0.1236]], "relaxed_in": "r²SCAN", "starting_structure": "a calculated one from the Alexandria database"}, "values": {"band_gap_eV": 0.21, "gap_type": "indirect", "valence_top_at": "zone-boundary point k = (1, 0, 0)", "conduction_bottom_at": "Γ", "least_direct_gap_eV": 0.45, "least_direct_gap_at": "Γ", "band_gap_with_spin_orbit_eV": 0.21, "least_direct_gap_with_spin_orbit_eV": 0.47}, "ground_state": {"method": "r²SCAN", "program": "dft", "energy_above_hull_meV_per_atom": 60, "band_gap_eV": 0.0, "magnetic_order": "none"}, "notes_on_the_results": {"notes": ["The remaining notes are on the crystal's structure and ground state.", "The ground state's bands, in r²SCAN, touch or overlap only slightly, and that functional can close a real gap."], "on_the_method": {"known_error": "In our tests on 27 semiconductors to which it gave under 1 eV, HSE06 missed the measured gap by 0.2 eV on average."}}, "run_times": {"this_property": ["HSE06 single point with band energies, 6 runs (9 atoms): from 14 s (36 k-points, bands at 5 k-points) to 55 s (108 k-points, bands at 5 k-points) on 16 vCPUs (AMD EPYC), summing to 2.8 min.", "r²SCAN+SOC single point with band energies (9 atoms, 144 k-points, with a search for the band edges over many further k-points): 26 s on 16 vCPUs (AMD EPYC).", "HSE06+SOC single point with band energies, 2 runs (9 atoms, 54 k-points): 2.8 min (bands at 1 k-point) and 3.1 min (bands at 5 k-points) on 16 vCPUs (AMD EPYC).", "Together these used 2.4 vCPU-hours."]}}